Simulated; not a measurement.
{"formula": "KOsCl2F6", "space_group": "Pmmn", "property": "magnetic ordering temperature, exchange couplings and magnons", "method": {"name": "r²SCAN+rVV10 fit to collinear orders' energies, with a classical Monte Carlo", "program": "The DFT code and UppASD 6.0.2", "known_error": "On insulators in our tests, it came within a quarter of the measured ordering temperature for 8 of 17, and was mostly too high."}, "notes": ["These values belong to the calculated collinear order, which may well not be the real one, and another order would have others.", "The couplings are from the energies of collinear orders, with the relaxed crystal held. 15 runs were made, in cells of up to 40 atoms. The k-meshes have 12 to 24 points.", "The model leaves out anisotropy, which can hold a collinear order against a small gain.", "The Curie–Weiss temperature is much rougher than an ordering temperature, and can have the wrong sign where couplings compete.", "A coupling's neighbours are the number of such pairs that an atom of its first site has, on average.", "With the same couplings, quantum spins S would have mean-field and Curie–Weiss temperatures (S + 1)/S times as large as these classical ones.", "The values leave out spin–orbit coupling.", "The remaining notes are on the crystal's structure and ground state.", "Without a U, the gap in r²SCAN+rVV10 of a compound with moments on an open d shell can be several times too narrow.", "With spin–orbit coupling a gap in r²SCAN+rVV10 is usually too narrow, so it needn't be nearer the real one than the gap without.", "The magnetic orders were compared without spin–orbit coupling, which is strong on Os, and can change which is lowest.", "r²SCAN+rVV10 can choose the wrong magnetic order, or give one to a crystal that really has none."], "caution": "Some of these results are doubtful; see the notes after them.", "structure": {"origin_choice": 2, "cell": {"a": 6.015, "b": 8.841, "c": 8.038}, "sites": [["K", "2a", 0.25, 0.25, 0.2018], ["Os", "2b", 0.25, 0.75, 0.2141], ["Cl", "4e", 0.25, 0.6368, 0.7022], ["F", "4e", 0.25, 0.5364, 0.2133], ["F", "4f", 0.5245, 0.25, 0.6246], ["F", "4f", 0.5263, 0.25, 0.952]], "relaxed_in": "r²SCAN+rVV10", "starting_structure": "a calculated one from the Alexandria database"}, "values": {"neel_temperature_K": null, "mean_field_temperature_K": null, "curie_weiss_temperature_K": -3.0, "model_keeps_the_order": false, "magnon_bandwidth_meV": null, "mean_spins_with_what_they_induce_μB": {"Os": 3.0}, "chief_couplings": [{"pair": "Os–Os", "distance_Å": 6.01, "neighbours": 2, "spins": "opposed", "J_meV": -0.23}, {"pair": "Os–Os", "distance_Å": 6.36, "neighbours": 4, "spins": "half opposed", "J_meV": -0.07}, {"pair": "Os–Os", "distance_Å": 7.05, "neighbours": 4, "spins": "half opposed", "J_meV": 0.0}, {"pair": "Os–Os", "distance_Å": 8.04, "neighbours": 2, "spins": "parallel", "J_meV": -0.02}]}, "ground_state": {"method": "r²SCAN+rVV10", "program": "dft", "energy_above_hull_meV_per_atom": 81, "magnetic_order": "antiferromagnetic"}, "notes_on_the_results": {"notes": ["They are fitted to E = −Σ J e·e over pairs of unit vectors, so a positive J favours parallel spins. There are 5 couplings, out to 8.8 Å, which take in those of longer bonds. Of the couplings, 1 is too small to tell from none, and taken as none. The fit misses the energies by 0.00 meV per spin, where those energies span 0.64 meV per spin.", "All of one atom's couplings add up to: Os +0.42 meV. In such a sum each counts as positive where it favours this order. In the model, parallel spins lie 0.60 meV per spin above this order, with the structure held.", "Cooled in UppASD, the model ends in a spiral or canted state, 0.05 meV per spin below this order. That gain is 18.1% of the cooled state's energy. In that state the Os–Os pairs at 6.36 Å that are parallel in this order have a mean cosine of −0.14, and the Os–Os pairs at 6.36 Å that are opposed in this order have a mean cosine of −0.14.", "In a classical Monte Carlo (UppASD) the cooled state orders at 0.67 K, against 1.9 K in mean field. Since that state isn't the collinear order that was calculated, neither of its temperatures is given as a value.", "The remaining notes are on the crystal's structure and ground state.", "The crystal's relaxation moved far from the starting structure.", "The ground state's band edges weren't searched for again with spin–orbit coupling, so its gap with that may be too wide."]}, "run_times": {"this_property": ["r²SCAN+rVV10 single point, 13 runs (40 atoms, spin-polarised): from 10 s (16 k-points) to 27 s (18 k-points) on 16 vCPUs, summing to 4.3 min.", "r²SCAN+rVV10 single point, 2 runs (20 atoms, 24 k-points, spin-polarised): 40 s each on 4 vCPUs (Intel Xeon).", "UppASD, classical Heisenberg Monte Carlo temperature scan with the model's ground state (4 spins and 24 couplings per cell, supercells of some thousands of spins): 29 s on 16 vCPUs (AMD EPYC).", "Together these used 83 vCPU-minutes."]}}